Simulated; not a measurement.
{"formula": "C4H6N6O6", "space_group": "P-1", "property": "orbital make-up of the electronic states", "method": {"name": "r²SCAN+rVV10, with Löwdin's projections of the states", "program": "our DFT code", "known_error": "In our tests on 61 crystals, our DFT code and VASP agreed within 0.05 eV on a centre and 1 point on a share nine times in ten, but another choice of orbitals often changes a share by 10 to 60% of itself, and typically moves a centre by 0.1 eV, or by 0.3 for an early metal's d and 0.7 for a metal's p."}, "notes": ["Our DFT code projects the states on free atoms' orbitals, made orthogonal by Löwdin's method, and our own script averages over energy, so counts and shares are approximate.", "A shell's centre is the mean energy of the middle 80% of its filled states, over all its element's atoms, and its marks are the means around their 10% and 90% points. Its count includes its share of the bonds, so a formally empty shell has one too.", "Energies are from the valence-band top, and states are counted down to −12 eV. A shell may have gaps between its marks, so its centre is a mean and needn't be a level. Weight in a distant band can pull a mark far out, and the centre too.", "The shares of the highest filled and the lowest empty state are means over any states that are degenerate with them. Those within 0.3 eV can differ, since a flatter band nearby can outweigh that state.", "The rest of the states lies in shells that aren't named, such as most elements' outer s, or in no orbital, as between the atoms.", "The remaining notes are on the crystal's structure and ground state.", "In a crystal of molecules, the gap in r²SCAN+rVV10 was typically 35 to 45% narrower than by G₀W₀ in our tests."], "caution": "Some of these results are doubtful; see the notes after them.", "values": {"filled_shells": {"C 2p": {"electrons_per_atom": 2.4, "centre_eV": -5.04, "lower_mark_eV": -10.4, "upper_mark_eV": -0.6}, "H 1s": {"electrons_per_atom": 0.4, "centre_eV": -7.02, "lower_mark_eV": -9.1, "upper_mark_eV": -4.0}, "O 2p": {"electrons_per_atom": 4.6, "centre_eV": -3.29, "lower_mark_eV": -7.9, "upper_mark_eV": -1.1}, "N 2p": {"electrons_per_atom": 2.8, "centre_eV": -5.59, "lower_mark_eV": -9.3, "upper_mark_eV": -1.0}}, "shares_within_0.3_eV_of_the_valence_band_top_percent": {"N 2p": 42, "C 2p": 36, "O 2p": 22, "the rest": 1}, "shares_within_0.3_eV_of_the_conduction_band_bottom_percent": {"N 2p": 50, "O 2p": 42, "C 2p": 5, "the rest": 2}, "shares_of_the_highest_filled_state_percent": {"N 2p": 41, "C 2p": 36, "O 2p": 22, "the rest": 1}, "shares_of_the_lowest_empty_state_percent": {"N 2p": 50, "O 2p": 42, "C 2p": 5, "the rest": 3}}, "structure": {"cell": {"a": 4.903, "b": 9.23, "c": 9.316, "alpha": 99.86, "beta": 99.1, "gamma": 99.57}, "sites": [["C", "2i", 0.0119, 0.0739, 0.4911], ["C", "2i", 0.0184, 0.4264, 0.9962], ["C", "2i", 0.1483, 0.6278, 0.9077], ["C", "2i", 0.1622, 0.8672, 0.4175], ["H", "2i", 0.2561, 0.1974, 0.3627], ["H", "2i", 0.2714, 0.3013, 0.8738], ["H", "2i", 0.2411, 0.0536, 0.8967], ["H", "2i", 0.2504, 0.4523, 0.4013], ["H", "2i", 0.4614, 0.0895, 0.7978], ["H", "2i", 0.4631, 0.4159, 0.2985], ["O", "2i", 0.0609, 0.8616, 0.9344], ["O", "2i", 0.1004, 0.6323, 0.4595], ["O", "2i", 0.3219, 0.3712, 0.3487], ["O", "2i", 0.337, 0.7999, 0.7833], ["O", "2i", 0.3584, 0.1352, 0.8682], ["O", "2i", 0.3958, 0.6926, 0.3178], ["N", "2i", 0.1868, 0.7718, 0.8719], ["N", "2i", 0.1878, 0.0956, 0.3948], ["N", "2i", 0.1948, 0.4002, 0.9005], ["N", "2i", 0.2249, 0.7219, 0.3959], ["N", "2i", 0.2749, 0.5223, 0.8468], ["N", "2i", 0.2802, 0.971, 0.35]], "relaxed_in": "r²SCAN+rVV10", "starting_structure": "a measured one from the Crystallography Open Database"}, "ground_state": {"method": "r²SCAN+rVV10", "program": "our DFT code", "energy_above_hull_meV_per_atom": 493, "magnetic_order": "none"}, "notes_on_the_results": {"notes": ["What a shell has below the lowest energy that is counted, as in the 2s bands of N, O and F, is left out, so its count can be short. That limit may run through a band here, so the marks and centres of C 2p may depend on it.", "The remaining notes are on the crystal's structure and ground state.", "Its volume ends 10% smaller than in the measured structure from which it began. The calculation leaves out thermal and zero-point expansion."]}, "run_times": {"this_property": ["Our DFT code, r²SCAN+rVV10 single point with density of states (44 atoms, 54 k-points, 504-point k-mesh for the density of states): 85 s on 16 vCPUs (AMD EPYC)."]}}